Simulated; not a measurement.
{"formula": "C21H13N3O2", "space_group": "P-1", "property": "effective masses", "method": {"name": "r²SCAN+rVV10 without spin–orbit coupling or phonons, as the bare bands' conductivity masses, averaged over each edge's carriers at 300 K", "program": "The DFT code and BoltzTraP2 26.3.1"}, "notes": ["A carrier's mass is the harmonic mean over directions.", "The distance to the next band is the least at one k-point, among the states within 0.1 eV of the edge.", "A density-of-states mass gives the effective density of states at 300 K, and can lie under the conductivity mass where a band isn't parabolic.", "Values are capped at 50 mₑ. A heavier mass is only rough, and the interpolation's noise can make it far too light.", "Coordinates of k are in the reciprocal axes of the conventional cell."], "caution": "The crystal's structure or ground state is in some doubt; see the notes after the results.", "structure": {"cell": {"a": 7.438, "b": 10.595, "c": 11.339, "alpha": 63.12, "beta": 69.21, "gamma": 88.1}, "sites": [["C", "2i", 0.0275, 0.2689, 0.1318], ["C", "2i", 0.0149, 0.4748, 0.1711], ["C", "2i", 0.1204, 0.3933, 0.1114], ["C", "2i", 0.1836, 0.5678, 0.7471], ["C", "2i", 0.1709, 0.7714, 0.7872], ["C", "2i", 0.179, 0.1437, 0.8145], ["C", "2i", 0.1849, 0.2789, 0.57], ["C", "2i", 0.1881, 0.2843, 0.4459], ["C", "2i", 0.2077, 0.1525, 0.6778], ["C", "2i", 0.211, 0.1606, 0.4292], ["C", "2i", 0.2268, 0.012, 0.9173], ["C", "2i", 0.2385, 0.0304, 0.6584], ["C", "2i", 0.2353, 0.0353, 0.533], ["C", "2i", 0.2778, 0.6917, 0.7256], ["C", "2i", 0.2725, 0.8853, 0.2536], ["C", "2i", 0.2843, 0.8939, 0.1236], ["C", "2i", 0.3275, 0.7695, 0.3475], ["C", "2i", 0.3565, 0.7846, 0.09], ["C", "2i", 0.3716, 0.7931, 0.9555], ["C", "2i", 0.3994, 0.6612, 0.3131], ["C", "2i", 0.4166, 0.6693, 0.1846], ["H", "2i", 0.1068, 0.2053, 0.0835], ["H", "2i", 0.0845, 0.5733, 0.1535], ["H", "2i", 0.1582, 0.3697, 0.5906], ["H", "2i", 0.1697, 0.3812, 0.3626], ["H", "2i", 0.2159, 0.9699, 0.2782], ["H", "2i", 0.2134, 0.1651, 0.3312], ["H", "2i", 0.2752, 0.4263, 0.0489], ["H", "2i", 0.2641, 0.5013, 0.7036], ["H", "2i", 0.254, 0.9409, 0.5184], ["H", "2i", 0.3142, 0.7607, 0.4494], ["H", "2i", 0.4327, 0.7256, 0.6651], ["H", "2i", 0.4428, 0.5712, 0.3879], ["H", "2i", 0.4743, 0.5877, 0.1553], ["O", "2i", 0.1219, 0.2374, 0.8471], ["O", "2i", 0.4498, 0.7148, 0.9072], ["N", "2i", 0.2291, 0.0095, 0.0323], ["N", "2i", 0.2671, 0.9047, 0.7604], ["N", "2i", 0.2792, 0.9043, 0.8808]], "relaxed_in": "r²SCAN+rVV10", "starting_structure": "a measured one from the Crystallography Open Database"}, "values": {"electron_mass_mₑ": 9.1, "electron_masses_by_direction_mₑ": {"at 12° from [10−1]": 4.8, "at 16° from [101]": 10, "at 9° from the normal to the ac plane": "over 50"}, "electron_density_of_states_mass_mₑ": 7.8, "effective_density_of_conduction_states_at_300_K_per_cm3": 5.4e+20, "conduction_bottom_at": "zone-boundary point k = (0, 0, 0.5)", "distance_to_the_next_conduction_band_eV": 0.17, "hole_mass_mₑ": 8.8, "hole_masses_by_direction_mₑ": {"at 9° from [1−11]": 5.7, "at 26° from the normal to the bc plane": 9.3, "at 15° from b": 18}, "hole_density_of_states_mass_mₑ": 7.4, "effective_density_of_valence_states_at_300_K_per_cm3": 5.1e+20, "valence_top_at": "zone-boundary point k = (0.5, 0.5, 0.5)", "distance_to_the_next_valence_band_eV": 0.02}, "ground_state": {"method": "r²SCAN+rVV10", "program": "dft", "energy_above_hull_meV_per_atom": 254, "magnetic_order": "none"}, "notes_on_the_results": {"notes": ["Electrons, whose edge lies at the zone-boundary point k = (0, 0, 0.5): 4.75 mₑ at 12° from [10−1], 10.0 at 16° from [101] and 55 at 9° from the normal to the ac plane, with a harmonic mean of 9.13. Their density-of-states mass, with all bands and valleys, is 7.78 mₑ. At the edge's own wavevector, the next band lies 0.36 eV higher. Among the states within 0.1 eV of the edge, that vertical distance falls to about 0.17 eV.", "The remaining notes are on the crystal's structure and ground state.", "Its volume ends 7% smaller than in the measured structure from which it began. The calculation leaves out thermal and zero-point expansion.", "In our tests on crystals of molecules, so narrow a gap in r²SCAN+rVV10 was typically 25 to 40% narrower than HSE06's, which may itself be too narrow."], "on_the_method": {"known_error": "We have no test on crystals of molecules or on bands as narrow as its electrons' and holes', whose masses depend strongly on the functional, and whose real carriers often hop as small polarons."}}, "run_times": {"this_property": ["r²SCAN+rVV10 single point with band energies, 5 runs (78 atoms, 12 k-points): from 14 s (bands at 1 k-point) to 2.4 min (bands at 320 k-points) on 16 vCPUs (Intel Xeon), summing to 7.0 min.", "BoltzTraP2, band interpolation and Boltzmann transport (78 atoms, 4 bands, 293 irreducible k-points): 2 s on 4 vCPUs (AMD EPYC).", "Together these used 1.9 vCPU-hours."]}}